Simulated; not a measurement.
{"formula": "LiRh", "space_group": "P-6m2", "property": "plasma frequency and Fermi velocity", "method": {"name": "r²SCAN", "program": "The DFT code and BoltzTraP2 26.3.1", "known_error": "In our tests on 28 metals, its plasma frequencies missed the measured ones by 13% in the median and were mostly too high, most of all in the magnets Fe and FeSn, at 1.7 and 2.6 times the measured."}, "notes": ["The sums over the Fermi surface are at 300 K, without spin–orbit coupling. The plasma frequency is Drude's, unscreened. All electrons are taken to have one mean free path λ, which isn't calculated. Correlations that make electrons heavier are left out.", "These are the figures of the magnetic order that is given, and can change much with that order."], "caution": "Some of these results are doubtful; see the notes after them.", "structure": {"cell": {"a": 2.646, "c": 4.328}, "sites": [["Li", "1a", 0, 0, 0], ["Rh", "1d", "1/3", "2/3", 0.5]], "relaxed_in": "r²SCAN", "starting_structure": "a calculated one from the Materials Project"}, "values": {"plasma_frequency_eV": 6.55, "rms_fermi_velocity_1e5_m_per_s": 6.21, "resistivity_times_mean_free_path_1e-16_ohm_m2": 9.02, "lowest_plasma_frequency_eV": 0.51, "highest_plasma_frequency_eV": 8.01, "resistivity_times_mean_free_path_along_best_axis_1e-16_ohm_m2": 6.02, "resistivity_times_mean_free_path_along_worst_axis_1e-16_ohm_m2": null}, "ground_state": {"method": "r²SCAN", "program": "dft", "energy_above_hull_meV_per_atom": 0, "magnetic_order": "antiferromagnetic", "kind_of_order_is_decided_in_this_method": false}, "notes_on_the_results": {"notes": ["The plasma frequency is 8.01 eV in the ab plane and 0.51 along c, with a root mean square of 6.55. On their own k-mesh, these sums have 0.56 states per eV and atom at the Fermi level.", "The resistivity times λ is 6.02 × 10⁻¹⁶ Ω m² in the ab plane and 1700 along c, with a harmonic mean of 9.02. A product of over 999 isn't given as a value, since it is only rough, and the k-mesh's noise can make it far too low.", "These figures aren't quite converged: between the two densest k-meshes that were used, the lowest, the middle and the highest plasma frequency differ by 0.01, 0.27 and 0.27 eV, and their root mean square by 3%.", "A check of the slopes at some points suggests that the interpolation makes the plasma frequency about 6% too low.", "The remaining notes are on the crystal's structure and ground state.", "The magnetic order is undecided, since the lowest states are too close to rank with confidence. DFT often gives a metal weak moments that the real one lacks, so this one's may not be real.", "The ground state leaves out spin–orbit coupling, which is strong on Rh, and can change or remove the moments, and with them the order and any gap."]}, "run_times": {"this_property": ["r²SCAN single point with band energies (4 atoms, 5,000 k-points, bands at 148 k-points, spin-polarised): 25 s on 4 vCPUs (AMD EPYC).", "r²SCAN single point with band energies, 25 runs (4 atoms, 5,000 k-points, spin-polarised): from 8 s (bands at 320 k-points) to 21 s (bands at 1,065 k-points) on 16 vCPUs, summing to 6.2 min.", "BoltzTraP2, band interpolation and Boltzmann transport, 4 runs (4 atoms, 12 bands): from 24 s (148 irreducible k-points) to 58 s (1,800 irreducible k-points) on 4 vCPUs, summing to 2.5 min.", "BoltzTraP2, band interpolation and Boltzmann transport, 2 runs (4 atoms, 12 bands): 3.4 min (5,328 irreducible k-points) and 24 min (14,144 irreducible k-points) on 32 vCPUs.", "Together these used 16 vCPU-hours."]}}